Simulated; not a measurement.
{"formula": "HgGa2Te2S2", "space_group": "C2", "property": "band gap", "method": {"name": "HSE06, without phonons or spin–orbit coupling, but for the values that name the coupling", "program": "dft", "known_error": "In our tests on 150 semiconductors to which it gave 1 to 4 eV, HSE06 missed the measured gap by 0.3 eV on average, and was up to about 1 eV too narrow in ionic ones."}, "notes": ["The change that spin–orbit coupling makes to the gap is from HSE06 made self-consistent with it.", "In our tests on 16 gaps under 4 eV, HSE06 with the coupling was 0.2 eV narrower than measured on average, and it can be 1 eV narrower in an ionic crystal.", "Coordinates of k are in the reciprocal axes of the conventional cell."], "structure": {"cell": {"a": 8.17, "b": 10.771, "c": 5.843, "beta": 132.31}, "sites": [["Hg", "2a", 0, 0, 0], ["Ga", "2a", 0, 0.514, 0], ["Ga", "2b", 0, 0.7371, 0.5], ["Te", "4c", 0.2098, 0.359, 0.4662], ["S", "4c", 0.2147, 0.6367, 0.9699]], "relaxed_in": "r²SCAN+rVV10", "starting_structure": "a calculated one from the Open Quantum Materials Database"}, "values": {"band_gap_eV": 1.56, "gap_type": "indirect", "valence_top_at": "Γ", "conduction_bottom_at": "zone-boundary point k = (1, 0, −0.5)", "least_direct_gap_eV": 1.6, "least_direct_gap_at": "Γ", "band_gap_with_spin_orbit_eV": 1.45, "least_direct_gap_with_spin_orbit_eV": 1.49}, "ground_state": {"method": "r²SCAN+rVV10", "program": "dft", "energy_above_hull_meV_per_atom": 51, "band_gap_eV": 1.08, "band_gap_with_spin_orbit_eV": 0.99, "magnetic_order": "none"}, "run_times": {"this_property": ["HSE06 single point with band energies, 2 runs (7 atoms): 10 s (3×3×3 k-mesh, bands at 1 k-point) and 33 s (75 k-points, bands at 2 k-points) on 16 vCPUs (Intel Xeon).", "HSE06+SOC single point with band energies (7 atoms, 3×3×3 k-mesh, bands at 1 k-point): 65 s on 16 vCPUs (Intel Xeon).", "Together these used 29 vCPU-minutes."]}}